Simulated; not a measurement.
{"title": "Selective deposition: binding and first reactions of APTES [(3-aminopropyl)triethoxysilane] on amorphous SiO₂ with 4.1 OH per nm²", "notation": "A star marks what is bound to the surface. OEt is ethoxo.", "series": [{"series": "Selective deposition: APTES [(3-aminopropyl)triethoxysilane] on each surface", "what_changes": "the surface"}, {"series": "Selective deposition: each inhibitor on amorphous SiO₂ with 4.1 OH per nm²", "what_changes": "the inhibitor"}], "method": {"slab": "The slab was cut from a glass that the learned potential PET-MAD-S 1.6 quenched from the melt, and that r²SCAN+rVV10 relaxed to zero stress. Its lower part is held, and the cut bonds there are capped with H or OH. That potential chose which silanols to condense, and annealed the top, and r²SCAN+rVV10 then chose among several forms. For this record DFT relaxed all but the 34 held atoms of the slab's 101 (Si₂₉H₁₂O₆₀), in a periodic cell of 12.05 by 12.04 Å at 91° (1.45 nm²) that is 32.5 Å high.", "dft": "Plane-wave PAW DFT, with a cutoff of 540 eV (around which the plane waves fade out), the Γ point alone, Gaussian smearing of 0.01 eV and a dipole correction. Each gas is one molecule in a box, at the same cutoff. Structures were converged on r²SCAN+rVV10's own forces, to 0.03 eV/Å unless a doubt says otherwise, by our optimiser, in which a learned potential only chooses the next point. Each energy is then a single point with a search for lower electronic states, magnetic ones included. The values in HSE06-D3(BJ), optB88-vdW, rev-vdW-DF2 and ωB97M-V are such single points on r²SCAN+rVV10's structures, and not those methods' own minima or saddles.", "search_for_poses": "Poses of the whole molecule were proposed by the learned potential PET-MAD-S 1.6.0 and another learned potential, from 240 starts and by brief heating. DFT relaxed 7 of the lowest. The bound state is the lowest that stayed whole, of those and of the reactions' own starts, and a lower one may exist.", "search_for_reactions": "The sorts of reaction were chosen by rule, from the molecule's groups and the face's sites. Each was searched with the potential PET-MAD (PET-MAD-S 1.6, learned from r²SCAN without spin), with D3(BJ) added, from many docked starts at a few sites of each kind and from the lowest poses, by climbing from half-made bonds and by driving them. A second search with a learned potential proposed further paths. DFT followed the likeliest paths of the likeliest sorts, going by their tops and by how firmly their products are held. A product is its own path's, and a lower one may lie at another site. A saddle has a negative curvature in DFT, and was followed down on both sides. No barrier was searched for between the gas, the bound state and a path's own start. A lower path, or another reaction altogether, may exist.", "warnings": "The optimiser's points go through the program's interface for dynamics, which can warn of a trajectory's energy whenever the search jumps to an unrelated structure. A real change of electronic state at a given structure shows against its single point, and is then listed as a doubt.", "states": "All of these are r²SCAN+rVV10's, unless a key names another method. An atom's number is its place in the cell, and a bonded neighbour is any atom within about 1.3 times the sum of the covalent radii, which at a saddle can be a mere contact. Energies count from the surface before the step, with any arriving gas far away. An imaginary wavenumber is from DFT's curvature along a direction that the optimiser's model gave, so its size is a lower limit. A slab's gap and edges are those of the whole thin slab at its k-points, surface states and underside included, so they aren't the material's own. Where a molecule has no bound empty level, its LUMO is a state of its box. The dipole is the whole cell's, and is positive where its positive end is on top. Positions are those of the molecule and the atoms that hold it, with the vacuum along +z."}, "known_errors": ["This method's transition states missed our check against measurements: r²SCAN+rVV10 put 18 of 19, mostly of small molecules on silicon and metals, lower against the gas than experiments do, and was off by 0.38 eV on average (76% of their mean size, or 3.7 decades in a rate at 250 °C), and rev-vdW-DF2 by 0.30 eV (59%). A second check judged r²SCAN+rVV10's mean errors by pass marks that we fixed beforehand. Its measurements are mostly of small molecules, and its desorptions mostly of weakly bound ones, near 200 K. The 55 free-energy barriers to desorption from metals were 22% off, mostly too high, which passes, but is no better than guessing one value for all (rev-vdW-DF2 was 30% off, mostly too low, and misses). Without Au and Ag r²SCAN+rVV10's error is 32%, which would miss. The 31 on bare oxides and graphite were 18% off, which passes (rev-vdW-DF2 was 29% off, and misses). The 20 prefactors of desorption were 1.5 decades off, mostly too high, which only just passes, but is no better than guessing one value for all. The 16 free-energy barriers to a first reaction on metals were 26% off, mostly too low, which misses (rev-vdW-DF2 was 26% off, mostly too low, and misses). The 14 free-energy barriers to a layer's decomposition on metals were 51% off, mostly too high, which misses, and is no better than guessing one value for all (rev-vdW-DF2 was 50% off, and misses). The worst was four times too high, in a perfect layer that left its fragments no free site, and 3 more layers gave no value. The 10 chances that a precursor reacts at a collision were 4.2 decades off, too high in 8, which misses, and is no better than guessing one value for all (rev-vdW-DF2 was 4.0 decades off, too high in 8, and misses). About half of those references are our estimates from the dose that saturates a face, whereas the calculation is for its best site. The 12 chances that H₂ or CH₄ reacts at a collision with a metal were 1.6 decades off, too high in 12, which passes (rev-vdW-DF2 was 1.0 decades off, too high in 10, and passes). The 43 full layers' densities were 27% off, which misses. On metals the outcome was right for 42 of 43 molecules that react on heating, and 18 of 27 that leave whole, which misses. Another 5 of its slowest cases hadn't ended. No rate was checked for a precursor of Mo, Ru or Hf, on a native oxide, or for any precursor on a layer.", "In r²SCAN+rVV10, 39 bound states moved by 0.02 eV on average (1% of the binding), and by 0.2 eV at most. The tops of 34 fastest reactions moved by 0.11 eV (11% of the barrier): four were lower by 0.1 to 0.5 eV, and three were higher, the worst by 0.8 and 1.2 eV. Once a slower reaction's top fell by 0.5 eV, which made it the fastest. Both searches share their potentials and their rules for sites, so they can miss the same path.", "Outside the rates, energies are electronic ones, extrapolated to no smearing, with no zero-point, thermal or entropy terms and no spin–orbit coupling. They hold for this slab and coverage, and the slab's size wasn't varied for this case.", "The face is one ideal slab, without steps, defects or impurities other than any that its description names, and it carries one such molecule in each cell.", "These are calculated steps on ideal slabs, and no forecast of whether or where a film grows, even where the methods agree. A rule that we built on such steps called 22 of 50 published cases of selective deposition rightly (44%), where always saying “no selectivity” gets 25.", "The SiO₂ slab isn't in its lowest form. The values here count from the slab as it was prepared, unless they say otherwise."], "doubts": ["This is one patch of 1.5 nm² of one glass, whose sites differ from each other and from other patches'. It has strained small rings, and hollows about 5 Å deep."], "binding": {"value": {"quantity": "adsorption energy, which is negative where it binds. With its sign turned it's the barrier to desorption, if none lies in the way of adsorption", "eV": {"r²SCAN+rVV10": -1.75, "HSE06-D3(BJ)": -1.82, "optB88-vdW": -2.03, "rev-vdW-DF2": -1.67, "ωB97M-V": -1.76}, "agreement": "The slab's 5 methods with dispersion agree on the sign, and span 0.36 eV, or 21% of r²SCAN+rVV10's value."}, "relaxed_poses_above_the_lowest_in_r²SCAN+rVV10_eV": "0.00 (it reacted), 0.08 (it reacted), 0.27, 0.32, 0.32, 0.33, 0.34. These are the relaxations' own energies, before any search for a lower magnetic state.", "held_by": "2 hydrogen bonds between its O and the face's H", "shortest_distances_Å": {"its O to the face's H": 1.65}, "its_most_stretched_bond": "Si–O, by 6%", "states": {"the surface alone": {"bonded_neighbours_Å": {"H93": "O92 0.96", "H101": "O100 0.96"}, "bader_charges_e": {"H93": 0.61, "H101": 0.62}, "gap_eV": {"r²SCAN+rVV10": 6.22, "HSE06-D3(BJ)": 7.34}, "band_edges_from_the_vacuum_eV": {"r²SCAN+rVV10": {"highest_filled": -8.15, "lowest_empty": -1.93}, "HSE06-D3(BJ)": {"highest_filled": -9.09, "lowest_empty": -1.75}}, "dipole_e_Å": -0.49}, "the free molecule": {"bonded_neighbours_Å": {"Si106": "O107 1.63, O110 1.63, O113 1.64, C105 1.86", "O107": "C108 1.43, Si106 1.63", "O113": "C114 1.42, Si106 1.64"}, "bader_charges_e": {"Si106": 3.22, "O107": -1.42, "O113": -1.42}, "homo_lumo_gap_eV": {"r²SCAN+rVV10": 5.48, "HSE06-D3(BJ)": 5.96}}, "the bound molecule": {"bonded_neighbours_Å": {"H93": "O92 0.99", "H101": "O100 1.00", "Si106": "O110 1.65, O113 1.68, O107 1.72, C105 1.87, N102 2.24", "O107": "C108 1.43, Si106 1.72", "O113": "C114 1.43, Si106 1.68"}, "bader_charges_e": {"H93": 0.67, "H101": 0.67, "Si106": 3.19, "O107": -1.38, "O113": -1.41, "sum over the atoms from the gas": 0.1}, "gap_eV": {"r²SCAN+rVV10": 5.13, "HSE06-D3(BJ)": 6.16}, "dipole_e_Å": -0.1}}, "vibrations": {"method": "r²SCAN+rVV10, harmonic, with imaginary wavenumbers written as negative", "moving_atoms": "C9H25NO3Si", "zero_point_energy_less_the_reactants_eV": 0.11, "wavenumbers_per_cm": [3547, 3456, 3121, 3106, 3106, 3101, 3100, 3096, 3092, 3069, 3067, 3061, 3046, 3036, 3031, 3029, 3024, 3019, 3018, 3016, 3016, 3004, 3003, 2978, 2973, 1648, 1520, 1511, 1505, 1497, 1490, 1489, 1487, 1482, 1480, 1479, 1477, 1432, 1408, 1407, 1403, 1394, 1391, 1387, 1385, 1359, 1327, 1321, 1320, 1313, 1291, 1247, 1197, 1185, 1183, 1176, 1123, 1121, 1117, 1106, 1089, 1087, 1075, 1074, 1068, 1046, 1011, 986, 959, 954, 939, 927, 908, 887, 877, 842, 826, 810, 805, 789, 772, 692, 681, 632, 603, 521, 486, 451, 417, 395, 360, 344, 334, 313, 303, 276, 271, 266, 221, 210, 185, 165, 156, 147, 121, 105, 103, 92, 82, 72, 62, 57, 49, 41, 30, 26, 17]}, "positions_Å": "O92 -0.62 0.70 15.71; H93 -0.31 1.49 16.22; O100 -0.89 5.37 15.87; H101 -0.07 5.15 16.38; N102 3.95 4.24 16.64; C103 4.13 4.21 15.18; C104 3.62 2.85 14.74; C105 2.21 2.64 15.30; Si106 1.93 3.34 17.02; O107 0.37 2.65 17.19; C108 -0.45 2.99 18.32; C109 -1.61 2.03 18.44; O110 2.68 2.78 18.38; C111 2.53 1.45 18.88; C112 3.47 0.50 18.16; O113 1.37 4.92 17.15; C114 1.94 6.00 17.89; C115 0.86 6.72 18.67; H116 4.62 3.60 17.07; H117 4.15 5.16 17.02; H118 3.52 5.01 14.75; H119 5.17 4.38 14.89; H120 3.66 2.76 13.66; H121 4.29 2.08 15.14; H122 1.93 1.59 15.31; H123 1.47 3.14 14.67; H124 0.17 2.96 19.23; H125 -0.81 4.01 18.21; H126 -1.27 1.00 18.53; H127 -2.27 2.09 17.57; H128 -2.21 2.28 19.32; H129 1.50 1.11 18.77; H130 2.77 1.49 19.94; H131 4.50 0.83 18.23; H132 3.21 0.42 17.10; H133 3.40 -0.50 18.59; H134 2.69 5.61 18.58; H135 2.43 6.69 17.20; H136 0.10 7.12 17.99; H137 1.30 7.56 19.22; H138 0.38 6.05 19.38"}, "reactions": [{"sort": "a reaction in which the face's O–H bond parts", "equation": "APTES → SiC₉H₂₃NO₃(H)*, with what it took from the face in brackets", "reacting_bonds": {"where_the_path's_search_began": "as in a pose that reacted while it was relaxed", "bonds_to_form": ["N102–H101"], "bonds_to_break": ["O100–H101"]}, "outcome": "No barrier was found along this path. DFT followed it downhill to the reacted state. It starts 0.61 eV below the reactants apart, with the gas's nearest atom 2.0 Å from one of the surface's.", "values": [{"quantity": "reaction energy with all the products on the surface, from the reactants apart", "eV": {"r²SCAN+rVV10": -1.96, "HSE06-D3(BJ)": -2.03, "optB88-vdW": -2.27, "rev-vdW-DF2": -1.92, "ωB97M-V": -1.87}, "agreement": "The slab's 5 methods with dispersion agree on the sign, and span 0.40 eV, or 20% of r²SCAN+rVV10's value."}], "states": [{"state": "the path's start", "is": "no minimum, but the point from which DFT's free relaxation began, as the potential's search placed it", "energy_eV": -0.61, "lengths_Å": {"N102–H101": 2.02, "O100–H101": 0.99}}, {"state": "the path's end", "is": "a minimum", "energy_eV": -1.96, "lengths_Å": {"N102–H101": 1.11, "O100–H101": 1.43}, "bonded_neighbours_Å": {"O100": "Si79 1.57", "H101": "N102 1.11", "N102": "H117 1.02, H116 1.03, H101 1.11, C103 1.49"}, "bader_charges_e": {"O100": -1.57, "H101": 0.57, "N102": -1.14, "sum over the atoms from the gas": 0.31}, "gap_eV": {"r²SCAN+rVV10": 5.55, "HSE06-D3(BJ)": 6.63}, "dipole_e_Å": 0.05}], "positions_Å": {"the path's end": "Si79 11.21 6.55 14.90; O100 11.12 5.31 15.88; H101 11.94 4.25 16.34; N102 12.55 3.33 16.53; C103 13.82 3.43 15.78; C104 14.46 2.08 15.47; C105 15.07 1.34 16.67; Si106 14.02 0.46 17.90; O107 13.19 1.57 18.78; C108 12.14 1.23 19.70; C109 10.89 2.00 19.37; O110 12.93 -0.54 17.13; C111 12.51 -1.82 17.65; C112 11.05 -2.04 17.36; O113 14.91 -0.44 18.92; C114 15.76 -1.49 18.43; C115 17.21 -1.07 18.48; H116 11.99 2.54 16.18; H117 12.71 3.13 17.52; H118 13.59 3.93 14.84; H119 14.50 4.07 16.34; H120 13.72 1.45 14.96; H121 15.25 2.27 14.74; H122 15.73 2.01 17.23; H123 15.74 0.56 16.28; H124 11.95 0.15 19.67; H125 12.50 1.46 20.71; H126 10.52 1.74 18.38; H127 11.07 3.07 19.42; H128 10.10 1.77 20.09; H129 12.71 -1.85 18.73; H130 13.12 -2.59 17.18; H131 10.86 -2.05 16.28; H132 10.43 -1.27 17.82; H133 10.74 -3.02 17.74; H134 15.59 -2.36 19.07; H135 15.48 -1.77 17.41; H136 17.40 -0.21 17.83; H137 17.85 -1.89 18.14; H138 17.50 -0.80 19.50"}}, {"sort": "exchange of its OEt with the face's O–H", "equation": "O–H* + APTES → O–Si(OEt)₂(C₃H₈N)* + EtOH", "reacting_bonds": {"where_the_path's_search_began": "at an OH bonded to one Si, with that group's own hydrogen", "bonds_to_form": ["H101–O113", "Si106–O100"], "bonds_to_break": ["O100–H101", "Si106–O113"]}, "outcome": "One saddle was found on the path. The product has a lower form, which a learned potential found and DFT relaxed, and the way to it wasn't calculated.", "doubts": ["Some of these results are doubtful; see the notes after them."], "values": [{"quantity": "barrier, from the bound molecule to the highest saddle", "eV": {"r²SCAN+rVV10": 1.12, "HSE06-D3(BJ)": 1.19, "optB88-vdW": 1.2, "rev-vdW-DF2": 1.09, "ωB97M-V": 1.17}, "agreement": "The slab's 5 methods with dispersion span 0.11 eV, or 10% of r²SCAN+rVV10's value."}, {"quantity": "energy of the highest saddle, from the reactants apart", "eV": {"r²SCAN+rVV10": -0.64, "HSE06-D3(BJ)": -0.62, "optB88-vdW": -0.83, "rev-vdW-DF2": -0.58, "ωB97M-V": -0.6}, "agreement": "The slab's 5 methods with dispersion agree on the sign, and span 0.25 eV, or 39% of r²SCAN+rVV10's value."}, {"quantity": "reaction energy with all the products on the surface, from the reactants apart", "eV": {"r²SCAN+rVV10": -1.28, "HSE06-D3(BJ)": -1.37, "optB88-vdW": -1.48, "rev-vdW-DF2": -1.16, "ωB97M-V": -1.32}, "agreement": "The slab's 5 methods with dispersion agree on the sign, and span 0.32 eV, or 25% of r²SCAN+rVV10's value."}, {"quantity": "reaction energy with the by-product in the gas, from the reactants apart", "eV": {"r²SCAN+rVV10": -1.0, "HSE06-D3(BJ)": -1.09, "optB88-vdW": -1.13, "rev-vdW-DF2": -0.89, "ωB97M-V": -1.05}, "agreement": "The slab's 5 methods with dispersion agree on the sign, and span 0.24 eV, or 24% of r²SCAN+rVV10's value."}, {"quantity": "the same, with the product in its settled form", "eV": {"r²SCAN+rVV10": -1.13, "HSE06-D3(BJ)": -1.27, "optB88-vdW": -1.31, "rev-vdW-DF2": -1.05, "ωB97M-V": -1.17}, "agreement": "The slab's 5 methods with dispersion agree on the sign, and span 0.26 eV, or 23% of r²SCAN+rVV10's value."}, {"quantity": "desorption energy of the by-product, which includes the surface's relaxation afterwards, with no barrier searched for", "eV": {"r²SCAN+rVV10": 0.29, "HSE06-D3(BJ)": 0.28, "optB88-vdW": 0.35, "rev-vdW-DF2": 0.27, "ωB97M-V": 0.27}, "agreement": "The slab's 5 methods with dispersion agree on the sign, and span 0.08 eV, or 28% of r²SCAN+rVV10's value."}], "states": [{"state": "the saddle", "is": "a saddle", "energy_eV": -0.64, "lengths_Å": {"H101–O113": 1.02, "Si106–O100": 2.31, "O100–H101": 1.51, "Si106–O113": 1.92}, "angles_deg": {"O100–H101–O113": 134, "Si106–O113–H101": 92, "H101–O100–Si106": 67, "O113–Si106–O100": 67}, "imaginary_wavenumber_per_cm": 117, "bonded_neighbours_Å": {"O100": "Si79 1.59", "H101": "O113 1.02", "Si106": "O110 1.68, O107 1.69, O113 1.92, C105 1.88, N102 2.04", "O113": "H101 1.02, C114 1.44, Si106 1.92"}, "bader_charges_e": {"O100": -1.57, "H101": 0.64, "Si106": 3.17, "O113": -1.29}, "gap_eV": {"r²SCAN+rVV10": 5.27, "HSE06-D3(BJ)": 6.2}, "dipole_e_Å": 0.36, "other_bonds_since_the_reactants": "N102–Si106 formed"}, {"state": "the path's end", "is": "a minimum", "energy_eV": -1.28, "lengths_Å": {"H101–O113": 0.96, "Si106–O100": 1.69, "O100–H101": 3.47, "Si106–O113": 3.9}, "bonded_neighbours_Å": {"O100": "Si79 1.61, Si106 1.69", "H101": "O113 0.96", "Si106": "O110 1.66, O100 1.69, O107 1.72, C105 1.87, N102 2.22", "O113": "H101 0.96, C114 1.43"}, "bader_charges_e": {"O100": -1.68, "H101": 0.58, "Si106": 3.2, "O113": -1.14}, "gap_eV": {"r²SCAN+rVV10": 4.82, "HSE06-D3(BJ)": 5.96}, "dipole_e_Å": -0.21, "other_bonds_since_the_reactants": "N102–Si106 formed"}, {"state": "the surface after the step", "is": "a minimum", "lengths_Å": {"Si106–O100": 1.65}, "bonded_neighbours_Å": {"O100": "Si79 1.61, Si106 1.65", "Si106": "O110 1.64, O100 1.65, O107 1.66, C105 1.86"}, "bader_charges_e": {"O100": -1.69, "Si106": 3.21}, "gap_eV": {"r²SCAN+rVV10": 4.56, "HSE06-D3(BJ)": 5.51}, "band_edges_from_the_vacuum_eV": {"r²SCAN+rVV10": {"highest_filled": -5.88, "lowest_empty": -1.32}, "HSE06-D3(BJ)": {"highest_filled": -6.61, "lowest_empty": -1.1}}, "dipole_e_Å": -0.03}, {"state": "the settled product", "bonded_neighbours_Å": {"O100": "Si79 1.62, Si106 1.66", "Si106": "O110 1.62, O107 1.64, O100 1.66, C105 1.83"}, "bader_charges_e": {"O100": -1.69, "Si106": 3.23}, "gap_eV": {"r²SCAN+rVV10": 3.94, "HSE06-D3(BJ)": 4.92}, "dipole_e_Å": -0.19}], "notes_on_the_results": {"doubts": ["Another proposed path, which might be lower, came to nothing in DFT. It reacted in another way first."]}}, {"sort": "scission of its N–H bond", "equation": "APTES → C₉H₂₂NO₃Si* + H*, by N–H scission, opening one of the face's Si–O bonds", "reacting_bonds": {"where_the_path's_search_began": "with the molecule's H brought to an O atom bonded to two Si, and its N to a Si atom bonded to four O, across the bond between those", "bonds_to_form": ["H116–O89", "N102–Si62"], "bonds_to_break": ["N102–H116", "O89–Si62"]}, "outcome": "One saddle was found on the path. Another proposed path has a saddle 0.19 eV lower in r²SCAN+rVV10, but was passed over, as its product was poorer or its other stages higher or not found.", "values": [{"quantity": "barrier, from the bound molecule to the highest saddle", "eV": {"r²SCAN+rVV10": 1.19, "HSE06-D3(BJ)": 1.21, "optB88-vdW": 1.32, "rev-vdW-DF2": 1.26, "ωB97M-V": 1.27}, "agreement": "The slab's 5 methods with dispersion span 0.13 eV, or 11% of r²SCAN+rVV10's value."}, {"quantity": "energy of the highest saddle, from the reactants apart", "eV": {"r²SCAN+rVV10": -0.57, "HSE06-D3(BJ)": -0.61, "optB88-vdW": -0.71, "rev-vdW-DF2": -0.4, "ωB97M-V": -0.5}, "agreement": "The slab's 5 methods with dispersion agree on the sign, and span 0.31 eV, or 54% of r²SCAN+rVV10's value."}, {"quantity": "reaction energy with all the products on the surface, from the reactants apart", "eV": {"r²SCAN+rVV10": -1.4, "HSE06-D3(BJ)": -1.45, "optB88-vdW": -1.49, "rev-vdW-DF2": -1.14, "ωB97M-V": -1.44}, "agreement": "The slab's 5 methods with dispersion agree on the sign, and span 0.35 eV, or 25% of r²SCAN+rVV10's value."}], "states": [{"state": "the saddle", "is": "a saddle", "energy_eV": -0.57, "lengths_Å": {"H116–O89": 1.32, "N102–Si62": 1.78, "N102–H116": 1.22, "O89–Si62": 2.53}, "angles_deg": {"N102–H116–O89": 151, "Si62–O89–H116": 56, "H116–N102–Si62": 86, "O89–Si62–N102": 67}, "imaginary_wavenumber_per_cm": 818, "bonded_neighbours_Å": {"Si62": "O68 1.60, O56 1.61, O49 1.62, N102 1.78", "O89": "Si75 1.58", "N102": "H117 1.02, H116 1.22, C103 1.48, Si62 1.78", "H116": "N102 1.22"}, "bader_charges_e": {"Si62": 3.32, "O89": -1.54, "N102": -1.5, "H116": 0.54, "sum over the atoms from the gas": -0.01}, "gap_eV": {"r²SCAN+rVV10": 5.53, "HSE06-D3(BJ)": 6.53}, "dipole_e_Å": 0.16}, {"state": "the path's end", "is": "a minimum", "energy_eV": -1.4, "lengths_Å": {"H116–O89": 0.97, "N102–Si62": 1.68, "N102–H116": 3.05, "O89–Si62": 3.22}, "bonded_neighbours_Å": {"Si62": "O56 1.61, O68 1.61, O49 1.66, N102 1.68", "O89": "H116 0.97, Si75 1.61", "N102": "H117 1.01, C103 1.46, Si62 1.68", "H116": "O89 0.97"}, "bader_charges_e": {"Si62": 3.32, "O89": -1.52, "N102": -1.59, "H116": 0.66, "sum over the atoms from the gas": -0.04}, "gap_eV": {"r²SCAN+rVV10": 4.93, "HSE06-D3(BJ)": 5.85}, "dipole_e_Å": 0.08}]}, {"sort": "condensation of its N–H with the face's O–H group", "equation": "OH* + APTES → C₉H₂₂NO₃Si* + H₂O", "reacting_bonds": {"where_the_path's_search_began": "in place of an OH bonded to one Si, with the molecule's hydrogen going straight to the OH", "bonds_to_form": ["H116–O98", "Si74–N102"], "bonds_to_break": ["N102–H116", "Si74–O98"]}, "outcome": "One saddle was found on the path.", "doubts": ["Some of these results are doubtful; see the notes after them."], "values": [{"quantity": "barrier, from the bound molecule to the highest saddle", "eV": {"r²SCAN+rVV10": 1.66, "HSE06-D3(BJ)": 1.75, "optB88-vdW": 1.6, "rev-vdW-DF2": 1.64, "ωB97M-V": 1.66}, "agreement": "The slab's 5 methods with dispersion span 0.15 eV, or 9% of r²SCAN+rVV10's value."}, {"quantity": "energy of the highest saddle, from the reactants apart", "eV": {"r²SCAN+rVV10": -0.1, "HSE06-D3(BJ)": -0.06, "optB88-vdW": -0.43, "rev-vdW-DF2": -0.03, "ωB97M-V": -0.1}, "agreement": "The slab's 5 methods with dispersion agree on the sign, and span 0.40 eV, about a value near zero."}, {"quantity": "reaction energy with all the products on the surface, from the reactants apart", "eV": {"r²SCAN+rVV10": -1.11, "HSE06-D3(BJ)": -1.17, "optB88-vdW": -1.5, "rev-vdW-DF2": -1.05, "ωB97M-V": -1.2}, "agreement": "The slab's 5 methods with dispersion agree on the sign, and span 0.45 eV, or 41% of r²SCAN+rVV10's value."}, {"quantity": "reaction energy with the by-product in the gas, from the reactants apart", "eV": {"r²SCAN+rVV10": -0.18, "HSE06-D3(BJ)": -0.29, "optB88-vdW": -0.56, "rev-vdW-DF2": -0.15, "ωB97M-V": -0.37}, "agreement": "The slab's 5 methods with dispersion agree on the sign, and span 0.41 eV, or 228% of r²SCAN+rVV10's value."}, {"quantity": "desorption energy of the by-product, which includes the surface's relaxation afterwards, with no barrier searched for", "eV": {"r²SCAN+rVV10": 0.93, "HSE06-D3(BJ)": 0.88, "optB88-vdW": 0.94, "rev-vdW-DF2": 0.9, "ωB97M-V": 0.84}, "agreement": "The slab's 5 methods with dispersion agree on the sign, and span 0.10 eV, or 11% of r²SCAN+rVV10's value."}], "states": [{"state": "the saddle", "is": "a saddle", "energy_eV": -0.1, "lengths_Å": {"H116–O98": 1.2, "Si74–N102": 1.8, "N102–H116": 1.3, "Si74–O98": 2.06}, "angles_deg": {"N102–H116–O98": 133, "Si74–O98–H116": 73, "H116–N102–Si74": 81, "O98–Si74–N102": 73}, "imaginary_wavenumber_per_cm": 1038, "bonded_neighbours_Å": {"Si74": "O63 1.66, O78 1.67, O77 1.68, O98 2.06, N102 1.80", "O98": "H99 0.96, H116 1.20, Si74 2.06", "N102": "H117 1.02, H116 1.30, C103 1.47, Si74 1.80", "H116": "O98 1.20, N102 1.30"}, "bader_charges_e": {"Si74": 3.3, "O98": -1.3, "N102": -1.49, "H116": 0.57}, "gap_eV": {"r²SCAN+rVV10": 5.28, "HSE06-D3(BJ)": 6.29}, "dipole_e_Å": 0.11}, {"state": "the path's end", "is": "a minimum", "energy_eV": -1.11, "lengths_Å": {"H116–O98": 0.98, "Si74–N102": 1.7, "N102–H116": 1.98, "Si74–O98": 3.8}, "bonded_neighbours_Å": {"Si74": "O77 1.63, O78 1.64, O63 1.65, N102 1.70", "O98": "H99 0.97, H116 0.98", "N102": "H117 1.01, C103 1.49, Si74 1.70", "H116": "O98 0.98"}, "bader_charges_e": {"Si74": 3.31, "O98": -1.23, "N102": -1.58, "H116": 0.61}, "gap_eV": {"r²SCAN+rVV10": 4.83, "HSE06-D3(BJ)": 5.82}, "dipole_e_Å": -0.25}, {"state": "the surface after the step", "is": "a minimum", "lengths_Å": {"Si74–N102": 1.68}, "bonded_neighbours_Å": {"Si74": "O77 1.63, O63 1.65, O78 1.65, N102 1.68", "N102": "H117 1.01, C103 1.47, Si74 1.68"}, "bader_charges_e": {"Si74": 3.31, "N102": -1.62}, "gap_eV": {"r²SCAN+rVV10": 4.29, "HSE06-D3(BJ)": 5.27}, "band_edges_from_the_vacuum_eV": {"r²SCAN+rVV10": {"highest_filled": -5.73, "lowest_empty": -1.44}, "HSE06-D3(BJ)": {"highest_filled": -6.47, "lowest_empty": -1.2}}, "dipole_e_Å": -0.14}], "notes_on_the_results": {"doubts": ["Another proposed path, which might be lower, came to nothing in DFT. It reacted in another way first."]}}], "rates": {"about": "Rates are by transition-state theory, from each named method's energies on r²SCAN+rVV10's structures, with a value for each temperature. The spread is the range of the methods' logarithms. rev-vdW-DF2 and optB88-vdW are close kin, so their agreement shows little. Gases are ideal, with their translation, rigid rotation, symmetry number and spin. Calculated vibrations are r²SCAN+rVV10's harmonic ones, of the whole molecule and of the surface's light atoms that it engages. A small imaginary one counts as real, and any under 50 cm⁻¹ is raised to that. Estimated vibrations come from a rule of ours, which turns a gas's rigid motions into soft vibrations and is fitted to calculated ones, so their prefactors are only typical ones. On 919 calculated states, most of them outside that fit, it misses the free energy's thermal part by 12% on average (about 13-fold in a rate at 280 °C), and by far more with bulky ligands, so it's shifted to match a like calculated state where there is one. Every site is taken to cover 0.2 nm², to match the calculated one, to ignore its neighbours and to trap each molecule that strikes it while it's empty. Desorption follows from that by detailed balance. “At once” marks a constant over kT/h, about 10¹³ s⁻¹, where this theory fails and no spread is given. A reaction's rate is how fast an unreacted site is converted for good, if that were its only reaction. A product can fall back until its by-product leaves, or until a further step uses it up, which is assumed to take a second. Only the time that a site spends unreacted is counted, so a rate can exceed that step's. A reaction with no barrier, whose product lies below the bound molecule, is taken straight from the gas, with no wait as that molecule, so its rate is an upper limit. The rate includes the wait for a molecule, so it can't exceed the collisions, and methods that all reach that limit may still differ on the barrier. Tunnelling, other conformers and a weakly bound molecule's free gliding are left out, so the spread isn't the whole error. These are single steps on an ideal face, and not rates of growth.", "celsius": [150, 250, 350, 450], "gas_pressure_Pa": 10, "log10_collisions_with_a_site_per_second": [4.2, 4.2, 4.2, 4.1], "the_whole_molecule": {"vibrations": "calculated", "entropy_of_adsorption_J_per_mol_K_at_250_C_and_1_bar": -261, "desorption": {"log10_prefactor_per_second_at_250_C": 21.6, "arrhenius_activation_energy_eV_at_250_C": {"r²SCAN+rVV10": 1.65, "rev-vdW-DF2": 1.57, "optB88-vdW": 1.93, "HSE06-D3(BJ)": 1.72, "ωB97M-V": 1.67}, "log10_rate_constant_per_second": {"r²SCAN+rVV10": [1.9, 5.7, 8.2, 10.0], "rev-vdW-DF2": [2.9, 6.5, 8.9, 10.6], "optB88-vdW": [-1.4, 3.0, 6.0, 8.1], "HSE06-D3(BJ)": [1.1, 5.1, 7.7, 9.6], "ωB97M-V": [1.7, 5.6, 8.1, 10.0], "spread": [4.3, 3.5, 2.9, 2.5]}}, "log10_share_of_sites_taken_if_it_did_not_react": {"r²SCAN+rVV10": [0.0, -1.5, -4.1, -5.9], "rev-vdW-DF2": [0.0, -2.3, -4.8, -6.5], "optB88-vdW": [0.0, 0.0, -1.9, -4.0], "HSE06-D3(BJ)": [0.0, -0.9, -3.6, -5.5], "ωB97M-V": [0.0, -1.4, -4.0, -5.8], "spread": [0.0, 2.3, 2.9, 2.5]}}, "reactions": [{"equation": "APTES → SiC₉H₂₃NO₃(H)*, with what it took from the face in brackets", "note": "No barrier was found on the path to its product. By r²SCAN+rVV10 at 250 °C its product mostly falls back, so its rate rests on the assumed further step, and would be higher if that is quicker.", "vibrations": "calculated", "log10_rate_of_first_reaching_its_product_per_site_per_second": {"r²SCAN+rVV10": [4.2, 4.2, 4.2, 4.1], "rev-vdW-DF2": [4.2, 4.2, 4.2, 4.1], "optB88-vdW": [4.2, 4.2, 4.2, 4.1], "HSE06-D3(BJ)": [4.2, 4.2, 4.2, 4.1], "ωB97M-V": [4.2, 4.2, 4.2, 4.1], "spread": [0.0, 0.0, 0.0, 0.0]}, "log10_rate_per_site_per_second_if_it_were_the_only_reaction": {"r²SCAN+rVV10": [4.0, 0.2, -2.7, -4.8], "rev-vdW-DF2": [3.8, -0.1, -3.0, -5.0], "optB88-vdW": [4.2, 3.1, -0.2, -2.6], "HSE06-D3(BJ)": [4.2, 0.9, -2.1, -4.2], "ωB97M-V": [3.4, -0.6, -3.4, -5.4], "spread": [0.8, 3.7, 3.2, 2.8]}}, {"equation": "O–H* + APTES → O–Si(OEt)₂(C₃H₈N)* + EtOH", "vibrations": "calculated", "over_its_transition_state_from_the_bound_molecule": {"log10_prefactor_per_second_at_250_C": 11.8, "arrhenius_activation_energy_eV_at_250_C": {"r²SCAN+rVV10": 1.13, "rev-vdW-DF2": 1.1, "optB88-vdW": 1.21, "HSE06-D3(BJ)": 1.21, "ωB97M-V": 1.18}, "log10_rate_constant_per_second": {"r²SCAN+rVV10": [-1.7, 0.9, 2.6, 3.9], "rev-vdW-DF2": [-1.4, 1.1, 2.8, 4.1], "optB88-vdW": [-2.6, 0.1, 2.0, 3.3], "HSE06-D3(BJ)": [-2.6, 0.1, 2.0, 3.3], "ωB97M-V": [-2.3, 0.4, 2.2, 3.5], "spread": [1.2, 1.0, 0.8, 0.8]}}, "log10_reverse_rate_constant_per_second": {"r²SCAN+rVV10": [2.5, 3.9, 4.9, 5.6], "rev-vdW-DF2": [3.3, 4.6, 5.4, 6.0], "optB88-vdW": [2.5, 3.9, 4.9, 5.6], "HSE06-D3(BJ)": [1.4, 3.0, 4.1, 4.9], "ωB97M-V": [1.6, 3.2, 4.3, 5.1], "spread": [1.9, 1.6, 1.3, 1.1]}, "desorption_of_its_by_product": "at once", "log10_chance_that_a_colliding_molecule_reacts_before_it_leaves": {"r²SCAN+rVV10": [-3.6, -4.8, -5.6, -6.1], "rev-vdW-DF2": [-4.3, -5.4, -6.1, -6.6], "optB88-vdW": [-1.3, -2.9, -4.0, -4.8], "HSE06-D3(BJ)": [-3.8, -4.9, -5.7, -6.3], "ωB97M-V": [-4.0, -5.2, -5.9, -6.4], "spread": [3.0, 2.5, 2.1, 1.8]}, "log10_rate_per_site_per_second_if_it_were_the_only_reaction": {"r²SCAN+rVV10": [-1.7, -0.6, -1.4, -2.0], "rev-vdW-DF2": [-1.4, -1.2, -1.9, -2.4], "optB88-vdW": [-2.6, 0.1, 0.1, -0.7], "HSE06-D3(BJ)": [-2.6, -0.8, -1.6, -2.1], "ωB97M-V": [-2.3, -1.0, -1.7, -2.3], "spread": [1.2, 1.3, 2.0, 1.7]}}, {"equation": "APTES → C₉H₂₂NO₃Si* + H*, by N–H scission, opening one of the face's Si–O bonds", "note": "By r²SCAN+rVV10 at 150 °C its product mostly falls back, so its rate rests on the assumed further step, and would be higher if that is quicker.", "vibrations": "calculated and estimated", "over_its_transition_state_from_the_bound_molecule": {"log10_prefactor_per_second_at_250_C": 11.8, "log10_rate_constant_per_second": {"r²SCAN+rVV10": [-1.9, 0.7, 2.5, 3.8], "rev-vdW-DF2": [-2.8, 0.0, 1.9, 3.2], "optB88-vdW": [-3.5, -0.6, 1.4, 2.8], "HSE06-D3(BJ)": [-2.1, 0.5, 2.3, 3.6], "ωB97M-V": [-2.8, 0.0, 1.9, 3.2], "spread": [1.6, 1.3, 1.1, 1.0]}}, "log10_rate_per_site_per_second_if_it_were_the_only_reaction": {"r²SCAN+rVV10": [-4.5, -5.2, -7.2, -8.7], "rev-vdW-DF2": [-6.6, -7.7, -9.3, -10.5], "optB88-vdW": [-6.7, -5.5, -6.5, -8.0], "HSE06-D3(BJ)": [-4.7, -4.8, -6.8, -8.3], "ωB97M-V": [-4.3, -4.8, -6.9, -8.4], "spread": [2.4, 2.9, 2.8, 2.5]}}, {"equation": "OH* + APTES → C₉H₂₂NO₃Si* + H₂O", "vibrations": "calculated and estimated", "over_its_transition_state_from_the_bound_molecule": {"log10_prefactor_per_second_at_250_C": 11.8, "log10_rate_constant_per_second": {"r²SCAN+rVV10": [-7.5, -3.8, -1.3, 0.5], "rev-vdW-DF2": [-7.3, -3.6, -1.2, 0.6], "optB88-vdW": [-6.8, -3.2, -0.8, 0.9], "HSE06-D3(BJ)": [-8.6, -4.7, -2.1, -0.2], "ωB97M-V": [-7.6, -3.9, -1.4, 0.5], "spread": [1.8, 1.5, 1.3, 1.1]}}, "log10_rate_per_site_per_second_if_it_were_the_only_reaction": {"r²SCAN+rVV10": [-7.5, -5.3, -5.4, -5.4], "rev-vdW-DF2": [-7.3, -5.9, -5.9, -5.9], "optB88-vdW": [-6.8, -3.3, -2.7, -3.1], "HSE06-D3(BJ)": [-8.6, -5.7, -5.6, -5.7], "ωB97M-V": [-7.6, -5.2, -5.3, -5.4], "spread": [1.8, 2.6, 3.2, 2.8]}}]}, "run_times": ["placing of the adsorbate's starts, by geometry alone: 7 s on 4 vCPUs (Intel Xeon).", "relaxations with a learned potential, and not DFT, 2 runs (138 atoms): 2 to 66 s each on one shared H100.", "anneals by molecular dynamics, and relaxations with a learned potential, and not DFT, 5 runs (129 to 138 atoms): 36 to 74 s each on one shared H100.", "search for poses with the learned potential PET-MAD-S 1.6.0 and D3 (138 atoms): 2,422 s on 16 vCPUs (AMD EPYC).", "r²SCAN+rVV10 relaxation, with the learned potential PET-MAD choosing the steps, 19 runs (101 to 138 atoms): 36 to 120 s each on 16 vCPUs (AMD EPYC, Intel Xeon).", "r²SCAN+rVV10 single point, with a search for lower electronic states, 24 runs (101 to 138 atoms): 44 to 80 s each on 16 vCPUs (AMD EPYC).", "r²SCAN+rVV10 relaxation of a molecule in the DFT code, with the learned potential PET-MAD choosing the steps (37 atoms): 35 s on 16 vCPUs (AMD EPYC).", "r²SCAN+rVV10 single point of a molecule in the DFT code, with a search for lower electronic states (37 atoms): 33 s on 16 vCPUs (AMD EPYC).", "search for the step's paths with the learned potential PET-MAD and D3(BJ), 3 runs (138 atoms): 3,843 to 7,605 s each on 16 vCPUs (AMD EPYC, Intel Xeon).", "first guesses at the step's saddles with the learned potential PET-MAD and D3(BJ), 3 runs (138 atoms): 443 to 534 s each on 16 vCPUs (AMD EPYC, Intel Xeon).", "searches for saddles and their ends with a learned potential, and not DFT, 9 runs (138 atoms): 29 to 486 s each on one shared H100.", "turning groups about their bonds, with no energies, 3 runs: 2 to 5 s each on 4 vCPUs (AMD EPYC, Intel Xeon).", "checks of the proposed structures with the learned potential PET-MAD and D3(BJ), 3 runs (138 atoms): 273 to 514 s each on 8 vCPUs (AMD EPYC).", "r²SCAN+rVV10 search for saddles and their ends in the DFT code, with the learned potential PET-MAD choosing the steps, 4 runs (138 atoms): 210 to 2,283 s each on 16 vCPUs (AMD EPYC).", "rev-vdW-DF2 single point of a molecule in the DFT code, with a search for lower electronic states (37 atoms): 23 s on 16 vCPUs (AMD EPYC).", "optB88-vdW single point of a molecule in the DFT code, with a search for lower electronic states (37 atoms): 25 s on 16 vCPUs (AMD EPYC).", "HSE06-D3(BJ) single point of a molecule in the DFT code, with a search for lower electronic states (37 atoms): 19 s on one H200.", "ωB97M-V single point of a molecule in the DFT code, with a search for lower electronic states (37 atoms): 17 s on one H200.", "rev-vdW-DF2 single point, with a search for lower electronic states, 3 runs (101 to 138 atoms): 30 to 44 s each on 16 vCPUs (AMD EPYC).", "optB88-vdW single point, with a search for lower electronic states, 3 runs (101 to 138 atoms): 29 to 51 s each on 16 vCPUs (AMD EPYC).", "HSE06-D3(BJ) single point, with a search for lower electronic states, 3 runs (101 to 138 atoms): 13 to 18 s each on one H200.", "ωB97M-V single point, with a search for lower electronic states, 3 runs (101 to 138 atoms): 27 to 31 s each on one H200.", "rev-vdW-DF2 single points on 3 structures in the DFT code, with a search for lower electronic states (138 atoms): 128 s on 16 vCPUs (AMD EPYC).", "optB88-vdW single points on 3 structures in the DFT code, with a search for lower electronic states (138 atoms): 140 s on 16 vCPUs (AMD EPYC).", "HSE06-D3(BJ) single points on 3 structures in the DFT code, with a search for lower electronic states (138 atoms): 41 s on one H200.", "ωB97M-V single points on 3 structures in the DFT code, with a search for lower electronic states (138 atoms): 88 s on one H200.", "r²SCAN+rVV10 relaxation of a molecule in the DFT code, with the learned potential PET-MAD choosing the steps, 2 runs (3 to 9 atoms): 18 to 27 s each on 8 vCPUs (AMD EPYC).", "r²SCAN+rVV10 single point of a molecule in the DFT code, with a search for lower electronic states, 2 runs (3 to 9 atoms): 19 to 23 s each on 8 vCPUs (AMD EPYC).", "rev-vdW-DF2 single point of a molecule in the DFT code, with a search for lower electronic states, 2 runs (3 to 9 atoms): 13 to 19 s each on 8 vCPUs (AMD EPYC).", "optB88-vdW single point of a molecule in the DFT code, with a search for lower electronic states, 2 runs (3 to 9 atoms): 14 to 20 s each on 8 vCPUs (AMD EPYC).", "HSE06-D3(BJ) single point of a molecule in the DFT code, with a search for lower electronic states, 2 runs (3 to 9 atoms): 13 to 23 s each on 8 vCPUs (AMD EPYC).", "ωB97M-V single point of a molecule in the DFT code, with a search for lower electronic states, 2 runs (3 to 9 atoms): 39 to 52 s each on 8 vCPUs (AMD EPYC).", "rev-vdW-DF2 single points on 4 structures in the DFT code, with a search for lower electronic states, 2 runs (138 atoms): 163 to 166 s each on 16 vCPUs (AMD EPYC).", "optB88-vdW single points on 4 structures in the DFT code, with a search for lower electronic states, 2 runs (138 atoms): 153 to 158 s each on 16 vCPUs (AMD EPYC).", "HSE06-D3(BJ) single points on 4 structures in the DFT code, with a search for lower electronic states, 2 runs (138 atoms): 53 to 58 s each on one H200.", "ωB97M-V single points on 4 structures in the DFT code, with a search for lower electronic states, 2 runs (138 atoms): 103 to 115 s each on one H200.", "r²SCAN+rVV10 force constants by finite differences in the DFT code, 21 runs (37 to 138 atoms): 98 to 2,640 s each on 16 vCPUs (AMD EPYC, Intel Xeon).", "r²SCAN+rVV10 force constants by finite differences in the DFT code (9 atoms): 421 s on 8 vCPUs (Intel Xeon)."]}